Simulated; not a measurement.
{"pair": "F–Ar", "atomic_numbers": [9, 18], "series": ["Short-range repulsion between F and another atom", "Short-range repulsion between Ar and another atom"], "about": "The energy of two neutral atoms as they're pushed together, over that of the separate atoms in the same method. It sets how an ion scatters and slows in plasma etching, sputtering and implantation. Each value is that of the lowest electronic state found with the nuclei at rest. A real collision can be too fast to stay in that state, and can eject electrons, and in a solid the neighbours change the last few eV.", "method": "All-electron calculations in PySCF, spin-unrestricted, with scalar relativity (spin-free X2C), Gaussian nuclei, density fitting and no spin–orbit coupling. The basis is Dyall's uncontracted all-electron triple-zeta one, to which we added even-tempered diffuse functions, and d and f functions in its gaps. It has no counterpoise correction. Of the functionals, r²SCAN is the main one, and only ωB97M-V has a term for dispersion.", "search": "At each distance r²SCAN searched the spins and the numbers of filled σ, π, δ and φ orbitals, in the like double-zeta basis, with real orbitals and the symmetry C2v. It moved one electron at a time, tried the neighbouring distances' configurations and orbitals, and tried opposite spins on the two atoms. The other methods ranked up to twelve of its configurations within 2 eV of its lowest, in that basis. Its own lowest few and each of theirs were then run in the triple-zeta basis, where each method gives its lowest. They all start from r²SCAN's orbitals, so they can miss a state that it puts higher or lacks, as where Hartree–Fock would part the two spins further, or slide into another of the same symmetry. No solution's stability was tested, so one may be a saddle point, and too high. For each free atom, up to eight within 2 eV were run in every method. A d-block atom was also run from every high-spin filling of its s and d orbitals, and of their hybrids. Under about 100 eV, Hartree–Fock then made a like search of its own for the pair, and gives the lower of its two results. MP2 and CCSD(T) weren't run on that search's states.", "correlated_methods": "CCSD(T) is unrestricted MP2 in the triple-zeta basis, plus the difference between CCSD(T) and MP2 in the double-zeta one, without its highest empty orbitals. For the pair it's the lowest over the configurations that are lowest in r²SCAN, ωB97M-V or MP2. A run with an amplitude over 0.6 has broken down, and isn't counted, for the pair or for an atom. CCSD(T) also needs the same Hartree–Fock determinant in both bases. So under 100 eV it isn't given where a jump in the difference between their MP2 correlation energies suggests otherwise, as at about 0.2% of points. MP2 and CCSD(T) correlate all 27 electrons.", "formulas": "ZBL, Kr–C and Molière aren't calculations of this pair. They're the general screened Coulomb formulas that simulators of sputtering and implantation use, with the last two on Firsov's screening length, as in SDTrimSP's manual (Mutzke et al., report IPP 2019-02).", "numerical_checks": "A sample of 89 pairs was searched again, about twice as widely. Atoms with open d shells are the hardest to search, and there is one such atom in 39 of those pairs, and two in 14. Of the sample's 1845 distances, the second search was over 0.05 eV lower at 5 (at worst by 0.08 eV, for Mg–La at 2.2 Å, or 4% of its energy of 2.11 eV), and the first at 4 (at worst by 0.12 eV, for Br–Zr at 2 Å, or 7.1% of its energy of -1.67 eV). At 24 test geometries of 12 pairs, a much finer grid, exact integrals on the same density, and dropping fewer nearly dependent functions each moved r²SCAN's repulsion by at most 0.004 eV, and at most 0.7%.", "lab_check": "This sort of pair hasn't been checked against measurements, which we have only for pairs of noble gases. Pairs of noble gases missed our check against 26 curves of 14 pairs, which were fitted to the scattering of fast beams between 1954 and 1974, and mostly come from one review (Leonas, Sov. Phys. Usp. 15, 266 (1973)). At the middles of those curves, from 0.4 to 78 eV, r²SCAN's closest approach is off by a mean 5.4% (the mark was 5%, the signed mean is +3.7% and the worst 13%), CCSD(T)'s by 5.4% and the ZBL formula's by 9.7%. In its changes between pairs, of a mean 0.61 Å, r²SCAN is off by 21% (the mark was a third), with the right sign in 219 of the 222 over 0.1 Å.", "free_atoms_in_r²SCAN": {"F": {"spin": 1, "highest_filled_level_eV": -10.77}, "Ar": {"spin": 0, "highest_filled_level_eV": -10.71}}, "energies_eV": [{"distance_Å": 0.1, "r²SCAN": 11919.7, "LDA": 11907.9, "PBE0": 11918.9, "ωB97M-V": 11922.5, "Hartree–Fock": 11930.7, "MP2": 11920.8, "CCSD(T)": 11922.6, "ZBL": 11484.6, "Kr–C": 11901.3, "Molière": 11362.1}, {"distance_Å": 0.125, "r²SCAN": 8367.7, "LDA": 8355.4, "PBE0": 8366.8, "ωB97M-V": 8370.2, "Hartree–Fock": 8378.5, "MP2": 8369.3, "CCSD(T)": 8370.9, "ZBL": 7987.8, "Kr–C": 8301.9, "Molière": 7941.3}, {"distance_Å": 0.15, "r²SCAN": 6172.0, "LDA": 6159.9, "PBE0": 6171.2, "ωB97M-V": 6174.5, "Hartree–Fock": 6182.1, "MP2": 6174.3, "CCSD(T)": 6175.7, "ZBL": 5831.2, "Kr–C": 6086.5, "Molière": 5830.5}, {"distance_Å": 0.2, "r²SCAN": 3641.2, "LDA": 3631.0, "PBE0": 3640.5, "ωB97M-V": 3643.3, "Hartree–Fock": 3649.1, "MP2": 3643.4, "CCSD(T)": 3644.0, "ZBL": 3412.3, "Kr–C": 3608.4, "Molière": 3470.4}, {"distance_Å": 0.25, "r²SCAN": 2290.9, "LDA": 2282.3, "PBE0": 2290.1, "ωB97M-V": 2292.5, "Hartree–Fock": 2296.6, "MP2": 2291.9, "CCSD(T)": 2292.6, "ZBL": 2165.3, "Kr–C": 2329.5, "Molière": 2260.6}, {"distance_Å": 0.3, "r²SCAN": 1521.0, "LDA": 1513.4, "PBE0": 1520.3, "ωB97M-V": 1522.2, "Hartree–Fock": 1525.4, "MP2": 1521.6, "CCSD(T)": 1522.1, "ZBL": 1450.1, "Kr–C": 1589.5, "Molière": 1566.8}, {"distance_Å": 0.35, "r²SCAN": 1062.4, "LDA": 1055.5, "PBE0": 1061.8, "ωB97M-V": 1063.3, "Hartree–Fock": 1066.5, "MP2": 1063.1, "CCSD(T)": 1063.3, "ZBL": 1010.3, "Kr–C": 1127.5, "Molière": 1136.0}, {"distance_Å": 0.4, "r²SCAN": 776.2, "LDA": 769.8, "PBE0": 775.6, "ωB97M-V": 777.0, "Hartree–Fock": 780.6, "MP2": 776.9, "CCSD(T)": 777.1, "ZBL": 725.9, "Kr–C": 823.3, "Molière": 851.7}, {"distance_Å": 0.45, "r²SCAN": 587.7, "LDA": 582.0, "PBE0": 587.1, "ωB97M-V": 588.3, "Hartree–Fock": 591.2, "MP2": 588.0, "CCSD(T)": 588.3, "ZBL": 534.6, "Kr–C": 614.9, "Molière": 655.1}, {"distance_Å": 0.5, "r²SCAN": 450.0, "LDA": 445.3, "PBE0": 449.6, "ωB97M-V": 450.6, "Hartree–Fock": 453.3, "MP2": 450.4, "CCSD(T)": 450.6, "ZBL": 402.0, "Kr–C": 467.8, "Molière": 513.8}, {"distance_Å": 0.6, "r²SCAN": 254.6, "LDA": 251.2, "PBE0": 254.2, "ωB97M-V": 255.0, "Hartree–Fock": 256.3, "MP2": 254.7, "CCSD(T)": 254.8, "ZBL": 238.8, "Kr–C": 282.9, "Molière": 329.8}, {"distance_Å": 0.7, "r²SCAN": 143.0, "LDA": 140.3, "PBE0": 142.8, "ωB97M-V": 143.4, "Hartree–Fock": 144.3, "MP2": 143.2, "CCSD(T)": 143.3, "ZBL": 149.2, "Kr–C": 179.3, "Molière": 220.1}, {"distance_Å": 0.8, "r²SCAN": 82.26, "LDA": 79.91, "PBE0": 82.08, "ωB97M-V": 82.58, "Hartree–Fock": 83.68, "MP2": 82.55, "CCSD(T)": 82.59, "ZBL": 96.87, "Kr–C": 117.8, "Molière": 150.7}, {"distance_Å": 0.9, "r²SCAN": 48.8, "LDA": 46.66, "PBE0": 48.63, "ωB97M-V": 49.09, "Hartree–Fock": 50.4, "MP2": 49.08, "CCSD(T)": 49.19, "ZBL": 64.76, "Kr–C": 79.65, "Molière": 105.2}, {"distance_Å": 1.0, "r²SCAN": 30.04, "LDA": 28.05, "PBE0": 29.87, "ωB97M-V": 30.28, "Hartree–Fock": 31.79, "MP2": 30.22, "CCSD(T)": 30.42, "ZBL": 44.32, "Kr–C": 55.14, "Molière": 74.38}, {"distance_Å": 1.1, "r²SCAN": 19.28, "LDA": 17.44, "PBE0": 19.12, "ωB97M-V": 19.48, "Hartree–Fock": 21.12, "MP2": 19.43, "CCSD(T)": 19.64, "ZBL": 30.93, "Kr–C": 38.91, "Molière": 53.17}, {"distance_Å": 1.2, "r²SCAN": 12.85, "LDA": 11.17, "PBE0": 12.73, "ωB97M-V": 13.03, "Hartree–Fock": 14.74, "MP2": 13.02, "CCSD(T)": 13.22, "ZBL": 21.93, "Kr–C": 27.88, "Molière": 38.34}, {"distance_Å": 1.3, "r²SCAN": 8.726, "LDA": 7.201, "PBE0": 8.668, "ωB97M-V": 8.918, "Hartree–Fock": 10.68, "MP2": 8.909, "CCSD(T)": 9.108, "ZBL": 15.78, "Kr–C": 20.23, "Molière": 27.84}, {"distance_Å": 1.4, "r²SCAN": 5.884, "LDA": 4.49, "PBE0": 5.883, "ωB97M-V": 6.101, "Hartree–Fock": 7.855, "MP2": 6.086, "CCSD(T)": 6.271, "ZBL": 11.5, "Kr–C": 14.83, "Molière": 20.34}, {"distance_Å": 1.5, "r²SCAN": 3.869, "LDA": 2.595, "PBE0": 3.912, "ωB97M-V": 4.098, "Hartree–Fock": 5.786, "MP2": 4.112, "CCSD(T)": 4.255, "ZBL": 8.483, "Kr–C": 10.97, "Molière": 14.94}, {"distance_Å": 1.6, "r²SCAN": 2.455, "LDA": 1.299, "PBE0": 2.531, "ωB97M-V": 2.685, "Hartree–Fock": 4.247, "MP2": 2.774, "CCSD(T)": 2.841, "ZBL": 6.324, "Kr–C": 8.168, "Molière": 11.02}, {"distance_Å": 1.8, "r²SCAN": 0.853, "LDA": -0.077, "PBE0": 0.964, "ωB97M-V": 1.067, "Hartree–Fock": 2.224, "MP2": 1.32, "CCSD(T)": 1.232, "ZBL": 3.62, "Kr–C": 4.606, "Molière": 6.065}, {"distance_Å": 2.0, "r²SCAN": 0.192, "LDA": -0.528, "PBE0": 0.313, "ωB97M-V": 0.379, "Hartree–Fock": 1.108, "MP2": 0.624, "CCSD(T)": 0.524, "ZBL": 2.147, "Kr–C": 2.642, "Molière": 3.38}, {"distance_Å": 2.2, "r²SCAN": -0.039, "LDA": -0.573, "PBE0": 0.073, "ωB97M-V": 0.109, "Hartree–Fock": 0.533, "MP2": 0.273, "CCSD(T)": 0.213, "ZBL": 1.313, "Kr–C": 1.535, "Molière": 1.902}, {"distance_Å": 2.4, "r²SCAN": -0.094, "LDA": -0.477, "PBE0": -0.003, "ωB97M-V": 0.012, "Hartree–Fock": 0.251, "MP2": 0.105, "CCSD(T)": 0.075, "ZBL": 0.825, "Kr–C": 0.901, "Molière": 1.08}], "closest_approach": {"about": "The turning point of a head-on collision with that energy in the centre-of-mass frame, by interpolating each method's energies.", "values": [{"energy_eV": 1, "distance_Å": {"r²SCAN": 1.772, "LDA": 1.63, "PBE0": 1.793, "ωB97M-V": 1.813, "Hartree–Fock": 2.029, "MP2": 1.875, "CCSD(T)": 1.85, "ZBL": 2.316, "Kr–C": 2.361, "Molière": 2.427}, "formulas'_errors_in_%_of_r²SCAN's_distance": {"ZBL": 30.7, "Kr–C": 33.2, "Molière": 36.9}, "of_the_methods_but_Hartree–Fock": {"spread_in_%_of_r²SCAN's_distance": 13.8, "against_ZBL": "all stop the atoms closer together"}}, {"energy_eV": 3, "distance_Å": {"r²SCAN": 1.557, "LDA": 1.475, "PBE0": 1.562, "ωB97M-V": 1.574, "Hartree–Fock": 1.709, "MP2": 1.58, "CCSD(T)": 1.587, "ZBL": 1.871, "Kr–C": 1.954, "Molière": 2.041}, "formulas'_errors_in_%_of_r²SCAN's_distance": {"ZBL": 20.1, "Kr–C": 25.5, "Molière": 31.1}, "of_the_methods_but_Hartree–Fock": {"spread_in_%_of_r²SCAN's_distance": 7.2, "against_ZBL": "all stop the atoms closer together"}}, {"energy_eV": 10, "distance_Å": {"r²SCAN": 1.265, "LDA": 1.225, "PBE0": 1.263, "ωB97M-V": 1.27, "Hartree–Fock": 1.321, "MP2": 1.269, "CCSD(T)": 1.275, "ZBL": 1.446, "Kr–C": 1.531, "Molière": 1.632}, "formulas'_errors_in_%_of_r²SCAN's_distance": {"ZBL": 14.3, "Kr–C": 21.1, "Molière": 29.1}, "of_the_methods_but_Hartree–Fock": {"spread_in_%_of_r²SCAN's_distance": 3.9, "against_ZBL": "all stop the atoms closer together"}}, {"energy_eV": 30, "distance_Å": {"r²SCAN": 1.0, "LDA": 0.986, "PBE0": 0.999, "ωB97M-V": 1.002, "Hartree–Fock": 1.013, "MP2": 1.002, "CCSD(T)": 1.003, "ZBL": 1.109, "Kr–C": 1.178, "Molière": 1.277}, "formulas'_errors_in_%_of_r²SCAN's_distance": {"ZBL": 10.8, "Kr–C": 17.7, "Molière": 27.6}, "of_the_methods_but_Hartree–Fock": {"spread_in_%_of_r²SCAN's_distance": 1.7, "against_ZBL": "all stop the atoms closer together"}}, {"energy_eV": 100, "distance_Å": {"r²SCAN": 0.764, "LDA": 0.76, "PBE0": 0.764, "ωB97M-V": 0.765, "Hartree–Fock": 0.767, "MP2": 0.765, "CCSD(T)": 0.765, "ZBL": 0.792, "Kr–C": 0.841, "Molière": 0.914}, "formulas'_errors_in_%_of_r²SCAN's_distance": {"ZBL": 3.7, "Kr–C": 10.1, "Molière": 19.7}, "of_the_methods_but_Hartree–Fock": {"spread_in_%_of_r²SCAN's_distance": 0.7, "against_ZBL": "all stop the atoms closer together"}}, {"energy_eV": 300, "distance_Å": {"r²SCAN": 0.571, "LDA": 0.569, "PBE0": 0.571, "ωB97M-V": 0.572, "Hartree–Fock": 0.572, "MP2": 0.571, "CCSD(T)": 0.571, "ZBL": 0.555, "Kr–C": 0.588, "Molière": 0.623}, "formulas'_errors_in_%_of_r²SCAN's_distance": {"ZBL": -2.9, "Kr–C": 2.9, "Molière": 9.0}, "of_the_methods_but_Hartree–Fock": {"spread_in_%_of_r²SCAN's_distance": 0.4, "against_ZBL": "all stop the atoms farther apart"}}, {"energy_eV": 1000, "distance_Å": {"r²SCAN": 0.3592, "LDA": 0.3581, "PBE0": 0.3591, "ωB97M-V": 0.3593, "Hartree–Fock": 0.3598, "MP2": 0.3593, "CCSD(T)": 0.3593, "ZBL": 0.3515, "Kr–C": 0.3686, "Molière": 0.3715}, "formulas'_errors_in_%_of_r²SCAN's_distance": {"ZBL": -2.1, "Kr–C": 2.6, "Molière": 3.4}, "of_the_methods_but_Hartree–Fock": {"spread_in_%_of_r²SCAN's_distance": 0.3, "against_ZBL": "all stop the atoms farther apart"}}, {"energy_eV": 3000, "distance_Å": {"r²SCAN": 0.2202, "LDA": 0.2198, "PBE0": 0.2201, "ωB97M-V": 0.2202, "Hartree–Fock": 0.2204, "MP2": 0.2202, "CCSD(T)": 0.2203, "ZBL": 0.2134, "Kr–C": 0.2202, "Molière": 0.216}, "formulas'_errors_in_%_of_r²SCAN's_distance": {"ZBL": -3.1, "Kr–C": 0.0, "Molière": -1.9}, "of_the_methods_but_Hartree–Fock": {"spread_in_%_of_r²SCAN's_distance": 0.2, "against_ZBL": "all stop the atoms farther apart"}}]}, "momentum_transfer_cross_section": {"about": "The classical scattering integral of 1 − cos θ over the impact area, at that energy in the centre-of-mass frame, by our own quadrature. A calculated curve counts only where it's positive, so the pair's attraction is left out. The nuclear stopping is the energy that the moving atom loses to one at rest, integrated over the impact area, and so is that area times half its loss in a head-on collision. It's for the elements' mean masses, and leaves out electronic stopping.", "values": [{"energy_eV": 100, "area_Å²": {"r²SCAN": 2.16, "LDA": 2.14, "PBE0": 2.16, "ωB97M-V": 2.17, "Hartree–Fock": 2.18, "MP2": 2.16, "CCSD(T)": 2.17, "ZBL": 2.46, "Kr–C": 2.78, "Molière": 3.29}, "formulas'_errors_in_%_of_r²SCAN's_area": {"ZBL": 13.5, "Kr–C": 28.2, "Molière": 52.1}, "nuclear_stopping": {"F on Ar": {"energy_in_the_laboratory_eV": 148, "eV_Å²": {"r²SCAN": 140.0, "ZBL": 158.0}}, "Ar on F": {"energy_in_the_laboratory_eV": 310, "eV_Å²": {"r²SCAN": 293.0, "ZBL": 333.0}}}}, {"energy_eV": 300, "area_Å²": {"r²SCAN": 1.26, "LDA": 1.26, "PBE0": 1.26, "ωB97M-V": 1.27, "Hartree–Fock": 1.27, "MP2": 1.26, "CCSD(T)": 1.26, "ZBL": 1.26, "Kr–C": 1.42, "Molière": 1.64}, "formulas'_errors_in_%_of_r²SCAN's_area": {"ZBL": -0.5, "Kr–C": 12.0, "Molière": 29.8}, "nuclear_stopping": {"F on Ar": {"energy_in_the_laboratory_eV": 443, "eV_Å²": {"r²SCAN": 245.0, "ZBL": 243.0}}, "Ar on F": {"energy_in_the_laboratory_eV": 931, "eV_Å²": {"r²SCAN": 514.0, "ZBL": 512.0}}}}, {"energy_eV": 1000, "area_Å²": {"r²SCAN": 0.576, "LDA": 0.572, "PBE0": 0.575, "ωB97M-V": 0.576, "Hartree–Fock": 0.577, "MP2": 0.576, "CCSD(T)": 0.576, "ZBL": 0.538, "Kr–C": 0.598, "Molière": 0.638}, "formulas'_errors_in_%_of_r²SCAN's_area": {"ZBL": -6.6, "Kr–C": 3.9, "Molière": 10.8}, "nuclear_stopping": {"F on Ar": {"energy_in_the_laboratory_eV": 1476, "eV_Å²": {"r²SCAN": 371.0, "ZBL": 347.0}}, "Ar on F": {"energy_in_the_laboratory_eV": 3103, "eV_Å²": {"r²SCAN": 780.0, "ZBL": 729.0}}}}, {"energy_eV": 3000, "area_Å²": {"r²SCAN": 0.228, "LDA": 0.227, "PBE0": 0.228, "ωB97M-V": 0.228, "Hartree–Fock": 0.229, "MP2": 0.228, "CCSD(T)": 0.228, "ZBL": 0.216, "Kr–C": 0.234, "Molière": 0.232}, "formulas'_errors_in_%_of_r²SCAN's_area": {"ZBL": -5.4, "Kr–C": 2.5, "Molière": 1.6}, "nuclear_stopping": {"F on Ar": {"energy_in_the_laboratory_eV": 4427, "eV_Å²": {"r²SCAN": 442.0, "ZBL": 418.0}}, "Ar on F": {"energy_in_the_laboratory_eV": 9308, "eV_Å²": {"r²SCAN": 928.0, "ZBL": 878.0}}}}]}, "electronic_states": {"about": "In r²SCAN. The screening is the energy as a share of the bare nuclei's repulsion. The spin is the excess of electrons with one spin over those with the other, or 2S. Where S² is well over S(S + 1), the determinant mixes several spin states, and its spin needn't be the true ground state's. Other methods' spins are given where their lowest configuration's differs. A dipole is positive if the second atom's end is. The next configuration's energy is over the lowest's, and is given only where one that was run lies within 1 eV. It has to differ in its numbers of σ, π, δ or φ electrons, or of doubly filled orbitals.", "values": [{"distance_Å": 0.1, "screening": 0.511, "electrons": "13 σ, 12 π, 2 δ", "spin": 1, "S²": 1.75, "highest_filled_level_eV": -2.79, "dipole_D": 3.11, "spin_in_other_methods": {"LDA": 3, "PBE0": 3, "ωB97M-V": 3, "Hartree–Fock": 3, "MP2": 3, "CCSD(T)": 3}, "starts_tried": 19}, {"distance_Å": 0.125, "screening": 0.448, "electrons": "13 σ, 12 π, 2 δ", "spin": 3, "S²": 3.75, "highest_filled_level_eV": -2.1, "dipole_D": 2.45, "starts_tried": 19}, {"distance_Å": 0.15, "screening": 0.397, "electrons": "13 σ, 12 π, 2 δ", "spin": 3, "S²": 3.75, "highest_filled_level_eV": -1.88, "dipole_D": 2.01, "spin_in_other_methods": {"Hartree–Fock": 1}, "next_configuration_eV": 0.44, "starts_tried": 15}, {"distance_Å": 0.2, "screening": 0.312, "electrons": "13 σ, 12 π, 2 δ", "spin": 3, "S²": 3.75, "highest_filled_level_eV": -2.11, "dipole_D": 1.46, "spin_in_other_methods": {"ωB97M-V": 1, "Hartree–Fock": 1, "CCSD(T)": 1}, "next_configuration_eV": 0.24, "starts_tried": 14}, {"distance_Å": 0.25, "screening": 0.246, "electrons": "13 σ, 12 π, 2 δ", "spin": 3, "S²": 3.75, "highest_filled_level_eV": -2.52, "dipole_D": 1.18, "spin_in_other_methods": {"Hartree–Fock": 1}, "next_configuration_eV": 0.49, "starts_tried": 16}, {"distance_Å": 0.3, "screening": 0.196, "electrons": "13 σ, 12 π, 2 δ", "spin": 3, "S²": 3.76, "highest_filled_level_eV": -2.74, "dipole_D": 0.93, "next_configuration_eV": 0.52, "starts_tried": 18}, {"distance_Å": 0.35, "screening": 0.159, "electrons": "14 σ, 12 π, 1 δ", "spin": 1, "S²": 0.77, "highest_filled_level_eV": -4.05, "dipole_D": 2.3, "next_configuration_eV": 0.23, "starts_tried": 17}, {"distance_Å": 0.4, "screening": 0.133, "electrons": "14 σ, 12 π, 1 δ", "spin": 1, "S²": 0.79, "highest_filled_level_eV": -3.69, "dipole_D": 0.17, "spin_in_other_methods": {"Hartree–Fock": 3}, "starts_tried": 17}, {"distance_Å": 0.45, "screening": 0.113, "electrons": "14 σ, 12 π, 1 δ", "spin": 1, "S²": 0.75, "highest_filled_level_eV": -2.08, "dipole_D": -1.86, "next_configuration_eV": 0.03, "starts_tried": 11}, {"distance_Å": 0.5, "screening": 0.0965, "electrons": "15 σ, 12 π", "spin": 1, "S²": 0.75, "highest_filled_level_eV": -3.36, "dipole_D": 0.57, "starts_tried": 8}, {"distance_Å": 0.6, "screening": 0.0655, "electrons": "15 σ, 12 π", "spin": 1, "S²": 0.75, "highest_filled_level_eV": -3.11, "dipole_D": 0.15, "starts_tried": 8}, {"distance_Å": 0.7, "screening": 0.0429, "electrons": "15 σ, 12 π", "spin": 1, "S²": 0.75, "highest_filled_level_eV": -2.94, "dipole_D": -0.72, "starts_tried": 6}, {"distance_Å": 0.8, "screening": 0.0282, "electrons": "15 σ, 12 π", "spin": 1, "S²": 0.75, "highest_filled_level_eV": -2.75, "dipole_D": -1.0, "starts_tried": 6}, {"distance_Å": 0.9, "screening": 0.0188, "electrons": "15 σ, 12 π", "spin": 1, "S²": 0.75, "highest_filled_level_eV": -2.6, "dipole_D": -0.85, "starts_tried": 6}, {"distance_Å": 1.0, "screening": 0.0129, "electrons": "15 σ, 12 π", "spin": 1, "S²": 0.75, "highest_filled_level_eV": -2.5, "dipole_D": -0.63, "starts_tried": 6}, {"distance_Å": 1.1, "screening": 0.00909, "electrons": "15 σ, 12 π", "spin": 1, "S²": 0.75, "highest_filled_level_eV": -2.47, "dipole_D": -0.56, "starts_tried": 6}, {"distance_Å": 1.2, "screening": 0.00661, "electrons": "15 σ, 12 π", "spin": 1, "S²": 0.75, "highest_filled_level_eV": -2.6, "dipole_D": -0.65, "starts_tried": 5}, {"distance_Å": 1.3, "screening": 0.00486, "electrons": "15 σ, 12 π", "spin": 1, "S²": 0.75, "highest_filled_level_eV": -3.14, "dipole_D": -0.36, "starts_tried": 5}, {"distance_Å": 1.4, "screening": 0.00353, "electrons": "15 σ, 12 π", "spin": 1, "S²": 0.75, "highest_filled_level_eV": -4.09, "dipole_D": 0.29, "starts_tried": 5}, {"distance_Å": 1.5, "screening": 0.00249, "electrons": "15 σ, 12 π", "spin": 1, "S²": 0.75, "highest_filled_level_eV": -5.21, "dipole_D": 0.89, "starts_tried": 5}, {"distance_Å": 1.6, "screening": 0.00168, "electrons": "15 σ, 12 π", "spin": 1, "S²": 0.75, "highest_filled_level_eV": -6.33, "dipole_D": 1.3, "starts_tried": 5}, {"distance_Å": 1.8, "screening": 0.000658, "electrons": "15 σ, 12 π", "spin": 1, "S²": 0.75, "highest_filled_level_eV": -8.25, "dipole_D": 1.6, "starts_tried": 6}, {"distance_Å": 2.0, "screening": 0.000164, "electrons": "15 σ, 12 π", "spin": 1, "S²": 0.75, "highest_filled_level_eV": -9.46, "dipole_D": 1.47, "starts_tried": 6}, {"distance_Å": 2.2, "screening": -3.72e-05, "electrons": "15 σ, 12 π", "spin": 1, "S²": 0.75, "highest_filled_level_eV": -9.78, "dipole_D": 1.21, "next_configuration_eV": 0.85, "starts_tried": 6}, {"distance_Å": 2.4, "screening": -9.69e-05, "electrons": "15 σ, 12 π", "spin": 1, "S²": 0.75, "highest_filled_level_eV": -10.08, "dipole_D": 0.92, "next_configuration_eV": 0.46, "starts_tried": 6}]}, "convergence_with_the_basis": [{"distance_Å": 0.2, "r²SCAN_eV": {"double_zeta": 3658.8, "triple_zeta": 3641.2, "quadruple_zeta": 3640.3}, "triple_over_quadruple_in_%": 0.0}, {"distance_Å": 0.6, "r²SCAN_eV": {"double_zeta": 257.7, "triple_zeta": 254.6, "quadruple_zeta": 254.4}, "triple_over_quadruple_in_%": 0.1}, {"distance_Å": 1.0, "r²SCAN_eV": {"double_zeta": 31.08, "triple_zeta": 30.04, "quadruple_zeta": 29.98}, "triple_over_quadruple_in_%": 0.2}, {"distance_Å": 1.6, "r²SCAN_eV": {"double_zeta": 2.537, "triple_zeta": 2.455, "quadruple_zeta": 2.44}, "triple_over_quadruple_in_%": 0.6}], "against_VASP": {"about": "How close VASP's PAW files can come. These are other runs than those above: r²SCAN without spin and with Fermi smearing of 0.3 eV, for the pair and its atoms, so that both codes treat spin and occupations alike. The values are free energies. VASP had its PBE-made files, a cubic box of 11 Å and the stated cutoff. Its error is against PySCF with all electrons, and includes those of its frozen cores, its overlapping spheres, its cutoff and its box, and that of PySCF's basis. The box's reached 3.5% in tests with Cs, at 3 eV. VASP's error is given as a percentage only where the all-electron repulsion is over 3 eV. A null is a run that didn't converge or finish, as VASP's may not where its spheres overlap far.", "values": [{"distance_Å": 0.6, "all_electrons_eV": 254.0, "VASP_eV": {"F and Ar at 400 eV": 225.3, "F_h_GW and Ar_GW at 900 eV": 241.0}, "error_in_%": {"F and Ar at 400 eV": -11.3, "F_h_GW and Ar_GW at 900 eV": -5.1}}, {"distance_Å": 0.7, "all_electrons_eV": 142.4, "VASP_eV": {"F and Ar at 400 eV": 130.9, "F_h_GW and Ar_GW at 900 eV": 135.5}, "error_in_%": {"F and Ar at 400 eV": -8.0, "F_h_GW and Ar_GW at 900 eV": -4.9}}, {"distance_Å": 0.8, "all_electrons_eV": 81.65, "VASP_eV": {"F and Ar at 400 eV": 78.04, "F_h_GW and Ar_GW at 900 eV": 79.35}, "error_in_%": {"F and Ar at 400 eV": -4.4, "F_h_GW and Ar_GW at 900 eV": -2.8}}, {"distance_Å": 0.9, "all_electrons_eV": 48.21, "VASP_eV": {"F and Ar at 400 eV": 47.72, "F_h_GW and Ar_GW at 900 eV": 48.33}, "error_in_%": {"F and Ar at 400 eV": -1.0, "F_h_GW and Ar_GW at 900 eV": 0.2}}, {"distance_Å": 1.0, "all_electrons_eV": 29.47, "VASP_eV": {"F and Ar at 400 eV": 29.89, "F_h_GW and Ar_GW at 900 eV": 30.04}, "error_in_%": {"F and Ar at 400 eV": 1.4, "F_h_GW and Ar_GW at 900 eV": 1.9}}, {"distance_Å": 1.1, "all_electrons_eV": 18.73, "VASP_eV": {"F and Ar at 400 eV": 19.22, "F_h_GW and Ar_GW at 900 eV": 19.15}, "error_in_%": {"F and Ar at 400 eV": 2.6, "F_h_GW and Ar_GW at 900 eV": 2.2}}, {"distance_Å": 1.2, "all_electrons_eV": 12.34, "VASP_eV": {"F and Ar at 400 eV": 12.69, "F_h_GW and Ar_GW at 900 eV": 12.59}, "error_in_%": {"F and Ar at 400 eV": 2.8, "F_h_GW and Ar_GW at 900 eV": 2.0}}, {"distance_Å": 1.3, "all_electrons_eV": 8.258, "VASP_eV": {"F and Ar at 400 eV": 8.464, "F_h_GW and Ar_GW at 900 eV": 8.39}, "error_in_%": {"F and Ar at 400 eV": 2.5, "F_h_GW and Ar_GW at 900 eV": 1.6}}, {"distance_Å": 1.4, "all_electrons_eV": 5.452, "VASP_eV": {"F and Ar at 400 eV": 5.553, "F_h_GW and Ar_GW at 900 eV": 5.515}, "error_in_%": {"F and Ar at 400 eV": 1.9, "F_h_GW and Ar_GW at 900 eV": 1.2}}, {"distance_Å": 1.5, "all_electrons_eV": 3.479, "VASP_eV": {"F and Ar at 400 eV": 3.524, "F_h_GW and Ar_GW at 900 eV": 3.506}, "error_in_%": {"F and Ar at 400 eV": 1.3, "F_h_GW and Ar_GW at 900 eV": 0.8}}, {"distance_Å": 1.6, "all_electrons_eV": 2.115, "VASP_eV": {"F and Ar at 400 eV": 2.138, "F_h_GW and Ar_GW at 900 eV": 2.127}}, {"distance_Å": 1.8, "all_electrons_eV": 0.627, "VASP_eV": {"F and Ar at 400 eV": 0.634, "F_h_GW and Ar_GW at 900 eV": 0.631}}]}, "run_times": ["a free atom's levels in PySCF, in r²SCAN and then Hartree–Fock, to choose its frozen core, 2 runs (1 atoms): 3 s each on 16 vCPUs (AMD EPYC).", "all-electron runs of a free atom in PySCF: a search of its configurations in r²SCAN, and then LDA, PBE0, ωB97M-V, Hartree–Fock, MP2 and CCSD(T), 2 runs (1 atoms): 5 to 14 s each on 16 vCPUs (AMD EPYC).", "all-electron runs of the pair at each distance in PySCF: a search of its configurations in r²SCAN, and then LDA, PBE0, ωB97M-V, Hartree–Fock, MP2 and CCSD(T) (2 atoms): 448 s on 16 vCPUs (AMD EPYC).", "a search of the pair's configurations, in all-electron Hartree–Fock in PySCF (2 atoms): 27 s on 16 vCPUs (Intel Xeon).", "all-electron r²SCAN single points without spin in PySCF, of the pair and its atoms (2 atoms): 16 s on 16 vCPUs (AMD EPYC)."]}